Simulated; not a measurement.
{"formula": "Ba3SrNb2O9", "space_group": "P6_3/mmc", "property": "relaxed structure and formation energy", "method": {"name": "r²SCAN", "program": "dft", "known_error": "On oxides and halides in our tests, it missed measured formation enthalpies by 0.07 eV per atom and volumes by 1% on average. Its competing phases and elements may have used one too. Put on one zero, their energies agreed within 0.13 meV per atom in nine of ten, but about one magnetic run in fifty ended in another state."}, "notes": ["A learned potential took the relaxation's first steps, and DFT finished it. No distortion of lower symmetry was looked for, except any that an order of spins or orbitals brings, so the crystal may be unstable against one.", "The hull is built from a list of measured and predicted phases of these elements, in the same method. Most of those were relaxed by a learned potential and then loosely by DFT, which in a few left the potential's cell as it was.", "In our tests the cohesive energies of 22 transition metals missed by 0.4 eV per atom on average, and a compound carries its elements' errors in proportion.", "A label such as Ba1 counts that element's sites, in the structure's order.", "The formation energy is relative to bcc Ba, fcc Sr (ferromagnetic in r²SCAN, unlike the real metal; the moments lower that metal by about 8 meV per Sr atom), bcc Nb and O₂ molecules.", "A real form can lie above another if it is made at high pressure or temperature. DFT can also misrank two forms, as r²SCAN puts rutile above anatase, and hcp Co above bcc.", "In a wide-gap oxide of Ti, V, Nb, Ta, Mo or W, the gap in r²SCAN is typically 0 to 15% below the measured edge of absorption, by our tests."], "values": {"formation_energy_eV_per_atom": -3.172, "energy_above_hull_meV_per_atom": 13, "cohesive_energy_eV_per_atom": 6.26, "band_gap_eV": 3.94, "gap_is_direct": true, "least_direct_gap_eV": 3.94, "density_g_per_cm3": 5.53, "volume_Å3_per_atom": 16.61, "magnetic_order": "none", "dimensions_of_bonding": 3, "is_polar": false, "nearest_neighbours_Å": {"Nb–O": 1.88, "Sr–O": 2.43, "Ba–O": 2.75}, "neighbours": {"Ba1": "12 O (6 at 2.95 and 6 at 3.02 Å) [BaO₁₂ anticuboctahedron]", "Ba2": "9 O (3 at 2.75 and 6 at 3.03 Å)", "Sr": "6 O at 2.43 Å [SrO₆ octahedron, angles 80 to 100°]", "Nb": "6 O (3 at 1.88 and 3 at 2.16 Å) [NbO₆ octahedron, uneven bonds, angles 78 to 101°]", "O1": "2 Nb at 2.16 Å (87° apart) and 4 Ba (2 at 2.75 and 2 at 3.02 Å)", "O2": "1 Nb at 1.88 Å, 1 Sr at 2.43 Å and 3 Ba (1 at 2.95 and 2 at 3.03 Å)"}, "shortest_distances_of_other_pairs_Å": {"Nb–Nb": 2.99, "Ba–Nb": 3.51, "Ba–Ba": 3.95, "Ba–Sr": 3.97}, "lowest_mixture_of_other_formulas": [{"formula": "Ba5Nb4O15", "space_group": "P-3m1", "share_of_atoms": 0.533, "formation_energy_eV_per_atom": -3.21, "structure_is_from": "the Materials Project"}, {"formula": "Ba4Nb2O9", "space_group": "P6_3/m", "share_of_atoms": 0.333, "formation_energy_eV_per_atom": -3.145, "structure_is_from": "the Materials Project"}, {"formula": "SrO", "space_group": "Fm-3m", "share_of_atoms": 0.133, "formation_energy_eV_per_atom": -2.976, "structure_is_from": "the Materials Project"}], "energy_above_that_mixture_meV_per_atom": -15}, "measured": ["Measured: volume 16.33 Å³/atom (diffraction)."], "structure": {"cell": {"a": 6.022, "c": 15.871}, "sites": [["Ba", "2b", 0, 0, 0.25], ["Ba", "4f", "1/3", "2/3", 0.1257], ["Sr", "2a", 0, 0, 0], ["Nb", "4f", "1/3", "2/3", 0.6559], ["O", "6h", 0.5167, 0.0334, 0.25], ["O", "12k", 0.1728, 0.3456, 0.6026]], "relaxed_in": "r²SCAN", "before_relaxation": {"source": "a calculated one from the Materials Project", "space_group": "P6_3/mmc", "cell": {"a": 6.1, "c": 16.111}, "sites": [["Ba", "2b", 0, 0, 0.25], ["Ba", "4f", "1/3", "2/3", 0.1271], ["Sr", "2a", 0, 0, 0], ["Nb", "4f", "1/3", "2/3", 0.6558], ["O", "6h", 0.5159, 0.0318, 0.25], ["O", "12k", 0.1724, 0.3448, 0.6023]]}}, "notes_on_the_results": {"notes": ["Through its 12 O, Ba1 shares faces with 6 Ba, 2 Sr and 6 Nb, and corners with 6 Ba. Through its 9 O, Ba2 shares faces with 4 Ba and 3 Nb, edges with 3 Sr, and corners with 6 Ba and 3 Nb. Through its 6 O, Sr shares faces with 2 Ba, edges with 6 Ba, and corners with 6 Nb. Through its 6 O, Nb shares faces with 6 Ba and 1 Nb, and corners with 3 Ba and 3 Sr.", "The crystal lies 13 meV per atom above another structure of this formula, a measured one (COD 2020161) in space group P6_3/m. That structure has a formation energy of −3.185 eV per atom and 16.5 Å³ per atom, and is listed with 30 atoms in its primitive cell. On its own mesh of k-points, that structure's gap is 4.1 eV in r²SCAN.", "The relaxed crystal is itself among the listed phases, one from the Materials Project, and the Materials Project or the COD lists a sample in its space group.", "No moments survive from a start with parallel spins.", "The band gap is direct, at Γ."]}, "run_times": {"relaxation_and_ground_state": ["The learned potential PET-MAD, first guess at the structure, which DFT may not use (30 atoms): 8 s on 4 vCPUs (AMD EPYC).", "r²SCAN single point, 2 runs (30 atoms): 27 s (108 k-points) and 38 s (32 k-points, spin-polarised) on 4 vCPUs (AMD EPYC).", "r²SCAN relaxation (30 atoms, 32 k-points, 5 steps): 13 s on 16 vCPUs (AMD EPYC).", "r²SCAN single point with band energies (30 atoms, 32 k-points, bands at 40 k-points): 18 s on 16 vCPUs (AMD EPYC).", "r²SCAN single point with band energies (30 atoms, 32 k-points, bands at 3 k-points): 19 s on 4 vCPUs (AMD EPYC).", "Together these used 14 vCPU-minutes."]}}